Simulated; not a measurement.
{"formula": "Bi4SiTe7", "space_group": "P-3m1", "property": "large polarons", "method": {"name": "r²SCAN+rVV10, by Fröhlich's model and Feynman's solution of it, from the band masses, the Born charges and the vibrations at Γ, with the response to a field in r²SCAN", "program": "dft", "known_error": "In our tests on six simple semiconductors and halides, the electrons' coupling lay within 20% of the value that follows from measurements in five (listed by Devreese, arXiv:cond-mat/0004497) and was half of it in CuCl (whose measured phonon we took from memory), and holes, edges of d or f bands and compounds of Pb, Bi or Po weren't tested."}, "notes": ["The values leave out spin–orbit coupling.", "The remaining notes are on the crystal's structure and ground state.", "Without spin–orbit coupling, the gap in r²SCAN+rVV10 of a compound of Pb, Bi or Po can be far wider than the real one, as it is in PbTe and Bi₂Te₃.", "With spin–orbit coupling a gap in r²SCAN+rVV10 is usually too narrow, so it needn't be nearer the real one than the gap without."], "structure": {"cell": {"a": 4.336, "c": 24.426}, "sites": [["Bi", "2d", "1/3", "2/3", 0.1502], ["Bi", "2d", "1/3", "2/3", 0.4154], ["Si", "1a", 0, 0, 0], ["Te", "1b", 0, 0, 0.5], ["Te", "2c", 0, 0, 0.2217], ["Te", "2d", "1/3", "2/3", 0.6559], ["Te", "2d", "1/3", "2/3", 0.936]], "relaxed_in": "r²SCAN+rVV10", "starting_structure": "a calculated one from the Alexandria database"}, "values": {"electron_frohlich_coupling": null, "electron_polaron_binding_meV": null, "electron_polaron_mass_m_e": null, "hole_frohlich_coupling": null, "hole_polaron_binding_meV": null, "hole_polaron_mass_m_e": null, "mean_longitudinal_polar_phonon_meV": null}, "ground_state": {"method": "r²SCAN+rVV10", "program": "dft", "energy_above_hull_meV_per_atom": 76, "magnetic_order": "none"}, "notes_on_the_results": {"notes": ["A vibration at Γ is too near zero to tell whether the crystal would distort. It lies at 17i cm⁻¹, and its kinetic energy is 55% Bi, 25% Si and 20% Te. The model can't be solved with that vibration. ε∞, which doesn't depend on the vibrations, is 29.17.", "The remaining notes are on the crystal's structure and ground state.", "Spin–orbit coupling takes the ground state's density of states at the Fermi level from 0.00 to 0.02 per eV per atom."]}, "run_times": {"this_property": ["r²SCAN+rVV10 finite-difference Γ-point phonons with their ground state, 2 runs (12 atoms): 2.2 min (144 k-points) and 5.5 min (441 k-points) on 16 vCPUs (AMD EPYC).", "r²SCAN DFPT permittivity and Born charges with their ground state (12 atoms, 144 k-points, 288-point k-mesh for the density and further k-points of its own for the field's response): 1.7 min on 16 vCPUs (AMD EPYC).", "r²SCAN+rVV10 single point with band energies (12 atoms, 98 k-points, bands at 56 k-points): 11 s on 16 vCPUs (AMD EPYC).", "r²SCAN+rVV10 single point with band energies, 4 runs (12 atoms, 98 k-points): from 18 s (bands at 5 k-points) to 19 s (bands at 11 k-points) on 4 vCPUs (AMD EPYC), summing to 73 s.", "Together these used 2.7 vCPU-hours."]}}